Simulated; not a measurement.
{"formula": "AgCuHgGeSe4", "space_group": "I-4", "property": "quasiparticle band gap", "method": {"name": "G₀W₀ from HSE06 with the DFT code's correction for the incomplete basis, without phonons or spin–orbit coupling", "program": "The DFT code, with the basis correction from", "known_error": "In our tests on 40 compounds of Cu, G₀W₀ from HSE06 with the basis correction and the self-energy's diagonal alone missed 27 measured band gaps by 0.2 eV on average (by 5% in the median) and by 0.9 at worst, and was too wide in 20 and too narrow in 7. It lay from 0.15 eV above to 0.96 eV above the 13 measured optical gaps, which excitons can lower, and differed from them by 14% in the median. Spin–orbit coupling was included in 1 of those tests."}, "notes": ["Spin–orbit coupling on Hg can narrow the gap by tenths of an eV or more where its p or d states form a band edge, above all a degenerate one.", "The remaining notes are on the crystal's structure and ground state.", "r²SCAN+rVV10 puts Cu's and Ag's filled d levels too high, so such a compound's gap is typically 0.6 to 1.1 eV too narrow, and can close."], "structure": {"cell": {"a": 5.894, "c": 11.236}, "sites": [["Ag", "2a", 0, 0, 0], ["Cu", "2b", 0, 0, 0.5], ["Hg", "2c", 0, 0.5, 0.25], ["Ge", "2d", 0, 0.5, 0.75], ["Se", "8g", 0.2117, 0.2559, 0.6209]], "relaxed_in": "r²SCAN+rVV10", "starting_structure": "a calculated one from the Open Quantum Materials Database"}, "values": {"band_gap_eV": 0.58, "gap_type": "direct", "valence_top_at": "Γ", "conduction_bottom_at": "Γ", "least_direct_gap_eV": 0.58, "numerical_error_eV": 0.25, "quasiparticle_weight_at_valence_top": 0.71, "quasiparticle_weight_at_conduction_bottom": 0.74, "gap_between_the_same_states_in_HSE06_eV": 0.42, "gap_between_the_same_states_with_bare_exchange_eV": 5.9, "band_gap_with_spin_orbit_eV": null}, "ground_state": {"method": "r²SCAN+rVV10", "program": "dft", "energy_above_hull_meV_per_atom": 12, "band_gap_eV": 0.0, "band_gap_with_spin_orbit_eV": 0.0, "magnetic_order": "none"}, "notes_on_the_results": {"notes": ["On 64 k-points, with the screening and the empty bands cut off at 100 eV, G₀W₀'s gap is an unconverged 0.32 eV between the final edge states. Extrapolating the mesh, from 32 and 64 points, changes that by +0.05 eV. The DFT code's own correction for the incomplete basis, taken from two further runs on that finer mesh, one without it and one with it and with the program's own choice of bands and screening cutoff, changes it by +0.20 eV. The numerical error is about ±0.25 eV, mostly from the basis. The basis's share of that error isn't measured for this crystal, but is taken as 40% of the correction, and at least 0.25 eV.", "The compact d levels of Ag and Cu converge very slowly with the basis in GW, so where they form a band edge, the gap rests on the DFT code's correction for that basis, and may be off by a few tenths of an eV.", "The gap with spin–orbit coupling isn't given. The coupling's effect is taken from r²SCAN's band edges, and without a hybrid the crystal has hardly any gap.", "As is usual, this G₀W₀ takes only the self-energy's diagonal, and linearises the quasiparticle equation. The weights Z are from the runs without the basis correction.", "The DFT code gives the quasiparticle levels and their correction for the basis, and our own scripts extrapolate them in k-points and interpolate them onto a denser mesh of k-points."]}, "run_times": {"this_property": ["G₀W₀@HSE06 quasiparticle energies with their ground state, 2 runs (8 atoms, 511 bands, 100 eV screening cutoff): 44 s (32 k-points) and 77 s (4×4×4 k-mesh) on 16 vCPUs (AMD EPYC).", "r²SCAN+rVV10 single point with band energies (8 atoms, 245 k-points, bands at 10 k-points): 22 s on 4 vCPUs (AMD EPYC).", "G₀W₀@HSE06 quasiparticle energies without the basis correction, with their ground state (8 atoms, 4×4×4 k-mesh, 511 bands, 100 eV screening cutoff): 4.4 min on 4 vCPUs (Intel Xeon).", "G₀W₀@HSE06 quasiparticle energies with the basis correction, with their ground state (8 atoms, 4×4×4 k-mesh, 336 bands, 100 eV screening cutoff): 5.0 min on 4 vCPUs (Intel Xeon).", "r²SCAN single point, 2 runs (8 atoms): 29 s (432 k-points) and 31 s (4×4×4 k-mesh) on 4 vCPUs (AMD EPYC).", "r²SCAN single point with band energies, 2 runs (8 atoms, 245 k-points): 14 s (bands at 150 k-points) and 39 s (bands at 542 k-points) on 16 vCPUs (AMD EPYC).", "r²SCAN single point with band energies (8 atoms, 245 k-points, bands at 3 k-points): 27 s on 4 vCPUs (AMD EPYC).", "Together these used 91 vCPU-minutes."]}}